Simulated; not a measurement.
{"formula": "NpHBr2", "space_group": "P6_3/mmc", "property": "Mössbauer parameters", "of": {"nucleus": "237Np"}, "method": {"name": "r²SCAN+rVV10", "program": "dft", "known_error": "In our tests its isomer shifts missed 6 measured ones by 6 mm/s on average, of a range of 92."}, "notes": ["The parameters are for atoms at rest. They are calculated with harder PAW data than usual. Velocities are for the γ ray of 59.54 keV. The coupling is eQVzz, for the ground level's tabulated quadrupole moment Q of +3886 mb (Stone, IAEA, INDC(NDS)-0833, 2021).", "The isomer shift is against NpAl₂, from the density at the nucleus by a straight line that is fitted to the measured shifts of 6 sites. So few sites, of which only one is in a metal, make the known error itself unsure. The one of Np(VI) was missed by 16 mm/s when it was left out of the fit. We haven't compared this nucleus's calculated couplings with measured ones.", "Spin–orbit coupling is left out, which can move the gradients at and beside Np. In our tests it moved some heavy elements' by next to nothing, and Bi's in Bi₂Se₃ by over half.", "The gradients are those of the magnetic state, whose order, uneven filling of the orbitals or slight distortion can give a site a gradient or an asymmetry that the structure's symmetry forbids.", "The remaining notes are on the crystal's structure and ground state.", "A partly filled 5f shell has several states in r²SCAN, and a calculation can end in one that is up to 0.1 eV per atom above the lowest, with another gap and another ranking of the magnetic orders.", "The ground state's moments on neptunium are the spins alone, without the orbital moments that spin–orbit coupling brings. The real moments on neptunium, and their order, may be quite different, or they may vanish.", "r²SCAN puts the filled 5f levels of neptunium too high and the empty ones too low, so the real gap may be much wider than r²SCAN's, as it was by 1.5 to 2 eV in our tests of three dioxides.", "With spin–orbit coupling a gap in r²SCAN+rVV10 is usually too narrow, so it needn't be nearer the real one than the gap without.", "r²SCAN+rVV10 can choose the wrong magnetic order, or give one to a crystal that really has none."], "caution": "The crystal's structure or ground state is in some doubt; see the notes after the results.", "structure": {"cell": {"a": 3.961, "c": 13.968}, "sites": [["Np", "2b", 0, 0, 0.25], ["H", "2c", "1/3", "2/3", 0.25], ["Br", "4f", "1/3", "2/3", 0.6109]], "relaxed_in": "r²SCAN+rVV10", "starting_structure": "a calculated one from the Open Quantum Materials Database"}, "values": {"sites": {"Np": {"isomer_shift_mm_per_s": 28, "quadrupole_coupling_mm_per_s": null}}}, "ground_state": {"method": "r²SCAN+rVV10", "program": "dft", "energy_above_hull_meV_per_atom": 6, "magnetic_order": "antiferromagnetic"}, "notes_on_the_results": {"notes": ["At Np the calculation gives a quadrupole coupling eQVzz of +38.30 mm/s, from Vzz = +19.6 along c and η = 0.21, with Vzz in 10²¹ V/m².", "No quadrupole coupling is given as a value, since the f shell may be partly filled, and this calculation can't be relied on for which of its orbitals are filled.", "No hyperfine field is given, since at Np it usually comes mostly from the 5f electrons' orbital moment, which needs spin–orbit coupling.", "The remaining notes are on the crystal's structure and ground state.", "In its magnetic order, a distortion shifts atoms by up to 0.01 Å, which is averaged out in the structure that is given."]}, "run_times": {"this_property": ["r²SCAN+rVV10 single point with electric field gradients (16 atoms, 96 k-points, spin-polarised, 800 eV cutoff): 2.0 min on 16 vCPUs (Intel Xeon)."]}}